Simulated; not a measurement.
{"formula": "BeSiN2", "space_group": "Pna2_1", "property": "point defect", "of": {"defect": "Al on Si's site"}, "method": {"name": "HSE06 supercell at one k-point, with the atoms held where r²SCAN left them after a search in PBEsol, and corrected for its size", "program": "VASP 6.6.1, with our DFT code for the band gap and the permittivities, and pydefect 0.10.1 for the correction", "known_error": "Only two deep acceptors' levels were checked, which were 0.06 and 0.13 eV deeper than measured; it binds localised holes less deeply than our study in r²SCAN, by up to 2 eV in the widest gaps."}, "notes": ["Charges from +1 to −1 were calculated, in a supercell of 128 atoms whose images lie 11.0 Å apart. There, at one mean-value k-point, away from Γ, VASP relaxed six defect structures with PBEsol, and then, with r²SCAN, the best at each charge that the defect held. A relaxation stops, often at its first step in the second functional, once it is predicted to gain under 4 meV more in the first or 8 meV in the second, and that gain is counted. One that runs out of steps may have up to 50 meV left. The size correction (after Kumagai and Oba) uses a static permittivity of 8.0 to 9.1 by axis.", "Only the nearest neighbours are listed, so longer bonds may be left out.", "The remaining notes are on the crystal's structure and ground state.", "The gap in r²SCAN is typically 20 to 30% too narrow, by our tests."], "caution": "Some of these results are doubtful; see the notes after them.", "structure": {"cell": {"a": 4.971, "b": 5.741, "c": 4.673}, "sites": [["Be", "4a", 0.083, 0.1253, 0], ["Si", "4a", 0.0851, 0.6251, -0.0003], ["N", "4a", 0.0847, 0.1281, 0.3795], ["N", "4a", 0.0791, 0.6221, 0.374]], "relaxed_in": "r²SCAN", "starting_structure": "a measured one from the Crystallography Open Database"}, "values": {"host_band_gap_eV": 6.5, "stable_charges": [0, -1], "further_charges_may_be_stable": true, "transition_levels": [{"charges": "0/-1", "above_valence_band_eV": null, "below_conduction_band_eV": null}]}, "ground_state": {"method": "r²SCAN", "program": "our DFT code", "energy_above_hull_meV_per_atom": 0, "magnetic_order": "none"}, "notes_on_the_results": {"notes": ["VASP then ran HSE06 on two of the defect's structures and on the perfect cell, with the atoms held. Those are the states that were stable in r²SCAN or might become so, and the hybrid hasn't tested any other charge. The valence-band top is the perfect cell's highest level, moved by r²SCAN's step from its k-point to the true top, and the gap of 6.5 eV is HSE06's by our DFT code.", "As the Fermi level rises through the gap, the defect's charge goes from 0 to −1. (0/−1) isn't settled: at a charge of 0, the study in r²SCAN, with self-interaction taken out, traps its hole, and the hybrid binds it less than that study does, and by under 0.6 eV if at all, on a structure from that study. It isn't known whether the defect can turn positive.", "Counting from the valence-band top, the study from r²SCAN's energies, in the same gap, has (0/−1) at 0.82 eV. That study's energy at a charge of 0 isn't plain r²SCAN's, whose self-interaction tends to spread a carrier. The trapped hole's energy is taken from its orbital, as calculated in the same structure without that carrier.", "At a charge of −1, it has 4 N at 1.84 Å, where Si had 4 N at 1.74 Å.", "With self-interaction taken out, the study in r²SCAN traps a hole 0.82 eV from the valence-band top, at a charge of 0. Methods can differ by half an eV or more on such a carrier, even on one structure.", "These further numbers aren't settled. A state at a charge of 0 isn't counted, since a carrier is bound less than in r²SCAN with its self-interaction taken out. If it is counted, then by HSE06's own states, at 0 and −1, (0/−1) lies 0.44 eV above the valence-band top.", "No starting structure put a second hole into the first one's distortion, so a state with two may lie lower than any here, which would deepen its level or add one.", "HSE06 often makes so wide a gap too narrow, by a few tenths of an eV or, in the widest, by over 2 eV, so levels may lie further from one edge or both than is given, and one just inside the true gap may be missed."]}, "run_times": {"this_property": ["Our DFT code, r²SCAN single point (16 atoms, 72 k-points): 4 s on 4 vCPUs (AMD EPYC).", "Our DFT code, HSE06 single point with band energies (16 atoms, 54 k-points, bands at 3 k-points): 18 s on 16 vCPUs (AMD EPYC).", "Our DFT code, r²SCAN single point with band energies (16 atoms, 180 k-points, bands at 4 k-points): 16 s on 4 vCPUs (AMD EPYC).", "Our DFT code, r²SCAN DFPT Γ-point phonons, permittivity and Born charges with their ground state (16 atoms, 72 k-points, further k-points of its own for the field's response): 11 s on 16 vCPUs (AMD EPYC).", "pydefect, finite-size charge corrections, 9 runs: 2 to 3 s each on 4 vCPUs, summing to 19 s.", "Its runs, timed or not, include those on the perfect crystal, and the semilocal search for the defect's structures."]}}